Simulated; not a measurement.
{"material": "amorphous SiO₂/largely crystalline HfO₂ with an oxide layer of 50% Be and 50% Ho, at 10.9×10¹⁴ cations/cm²", "family": "thinner and thicker dipole layers between amorphous silica and largely crystalline hafnia", "design": {"dopant": "Ho", "codopant": "Be", "share": 50, "cations": 12}, "added_cations_1e14_per_cm2": {"Be": 5.44, "Ho": 5.44}, "method": "Learned potentials made this structure. NEP89 quenched the two films, and PET-MAD relaxed them, and then, with every mass set to 25 u, melted the middle of the stack at 5000 K, held it at 3200 K for 4.5 ps, cooled it to 1400 K in 9 ps and then to 100 K, and relaxed it. r²SCAN in our DFT code at 500 eV (PAW, Γ point, dipole correction) then relaxed it for up to 12 steps, towards 0.12 eV/Å. Atoms tagged 0 stayed where the potentials put them, and those tagged 2 moved as one body. The undoped stacks' and crystalline oxides' values were calculated beforehand in our DFT code, with the same PAW files. A threshold shift is the vacuum step of a blank, which is the same stack with a layer of HfO₂, less this stack's. The learned potential is poor for open 4f shells, so it melted Y in place of Ho, and only the DFT relaxation tells the two apart. There Ho is trivalent, with its 4f electrons held in the core, so their levels are left out of the gap. The blank's layer has as many cations as this one. What HSE06 adds to the blank is taken from a blank with eight. No cell was tested for whether bonds still join the silica to the hafnia.", "check_against_measurements": "At this dose the method failed its check. With La, Al and Y, mean shifts from the blank were 0.37 V off, where predicting no shift gives 0.29, though the three came out in the measured order. From the stack with no layer, which wasn't the check's zero, they were 0.20 V off. The measured values were interpolated or scaled from other doses, and the other elements and quantities are unchecked at this one. No measured shift was compared for Be. No measured shift was compared for Ho.", "limits": "There is no silicon channel, gate metal or fixed charge, and the layer was put at the interface by hand. The potentials have no explicit long-range electrostatics. PET-MAD's energies favour large dipoles more than r²SCAN's do, so it probably exaggerates differences between layers. The slab's free faces can set its gap. The melt's height is fixed by an assumed volume for each oxide, which the added thickness mostly repeats.", "note": "This is one small glass. Its step scatters from glass to glass by 0.6 to 1.2 V, depending on the layer, so only the mean of many is a prediction. A state's shares are as our DFT code divides it among the atoms, and another division would give other shares.", "caution": "Some of these results are doubtful; see the notes after them.", "zero_of_the_shifts": "The blank only adds HfO₂ to HfO₂, which should shift nothing, yet its vacuum step lies 0.41 ± 0.05 V from that of the stack with no layer, for an unknown cause. So the zero of these shifts is unsure by about that much, and those from the blank were mostly more negative than the measured ones. This layer's mean shift is negative from the blank and positive from the stack with no layer, so the calculation doesn't show which way it moves a threshold.", "threshold_shift_of_all_cells_V": {"mean": -0.375, "standard_error": 0.075, "cells": 128, "mean_from_the_stack_with_no_layer": 0.035}, "r2SCAN": {"vacuum_step_hafnia_less_silica_eV": -2.349, "slab_gap_eV": 3.577, "highest_filled_state_shares": {"O": 0.94, "Si": 0.04, "Hf": 0.0, "Ho": 0.0, "Be": 0.02}, "lowest_empty_state_shares": {"O": 0.39, "Si": 0.0, "Hf": 0.61, "Ho": 0.0, "Be": 0.0}, "threshold_shift_V": 0.471, "largest_force_left_eV_per_angstrom": 0.399, "dopants": {"Be": {"effective_coordination_number": 2.97, "oxygen_bond_angstrom": 1.543, "share_of_its_oxygens_on_Si": 0.53, "share_of_its_oxygens_on_Hf": 0.41}, "Ho": {"effective_coordination_number": 5.91, "oxygen_bond_angstrom": 2.273, "share_of_its_oxygens_on_Si": 0.33, "share_of_its_oxygens_on_Hf": 0.67}}, "Si_O_Si_bridges": 42, "oxygens_on_one_Si": 12, "O_O_bonds": 0}, "structure_from_the_learned_potentials": {"cell_angstrom": [10.5, 10.5, 29.0], "elements": "O O O O O O Si O O O O Si O Si O O O O O O Si Si O O O Si O O Si Si O O Si O O O Si Si O O O Si O Si O Si O O O O O Si Si Si O O Si Si O Si O Si O Si O O O Si O O O Si O O O Hf O O O Hf Hf Hf O O O Hf Hf O O O O O O O O O O O Hf O O Hf O Hf O Hf O O Hf Hf O O Hf O O Hf Hf Hf O O O O O Hf Hf Hf O O O O O O Hf O O O Hf Hf O O Hf Hf O O Ho Ho Be O Be Ho O Ho O O O O O O Ho O O O Be O Be O O Ho Be O Be", "tags": "100011010110110101000100011010111101001101001011100110001101101100100010121122221211212212122221111112212112212121122112222121111212211211122212111111111111111111111111111", "positions_angstrom": [[0.066, 5.867, 12.604], [0.661, 9.747, 8.001], [6.392, 0.08, 5.736], [7.056, 6.276, 7.625], [9.389, 1.759, 11.614], [6.624, 4.383, 9.537], [3.548, 4.322, 8.247], [3.818, 0.004, 16.526], [1.014, 5.761, 5.378], [1.578, 9.345, 10.544], [2.268, 3.707, 14.522], [2.032, 4.522, 5.676], [4.338, 6.643, 11.563], [7.541, 9.092, 9.543], [0.21, 8.219, 5.882], [8.674, 2.226, 9.277], [8.786, 9.761, 6.725], [3.605, 5.411, 9.407], [6.623, 9.384, 8.15], [3.448, 2.837, 8.895], [7.683, 5.137, 8.556], [1.119, 2.657, 14.005], [4.848, 4.446, 7.278], [6.923, 8.059, 5.8], [3.56, 4.6, 5.025], [9.839, 6.866, 9.182], [4.789, 4.033, 11.356], [0.083, 6.417, 7.789], [1.518, 10.354, 9.335], [8.781, 2.547, 7.75], [6.705, 8.478, 10.831], [3.635, 4.968, 16.547], [0.224, 10.468, 14.381], [5.514, 8.055, 13.29], [0.452, 0.403, 5.622], [2.301, 5.073, 11.647], [10.4, 6.648, 6.179], [6.131, 1.59, 6.303], [0.538, 6.596, 10.24], [7.178, 9.816, 13.329], [1.228, 3.154, 5.228], [0.748, 5.318, 11.222], [7.602, 1.926, 6.862], [0.953, 1.858, 6.189], [8.935, 8.253, 9.216], [5.069, 4.354, 5.671], [8.719, 5.787, 9.6], [1.282, 2.327, 12.428], [6.778, 2.236, 11.092], [2.431, 1.623, 6.798], [10.278, 2.245, 7.243], [0.355, 2.286, 11.089], [8.143, 1.524, 10.606], [3.51, 1.493, 7.99], [5.62, 2.829, 5.351], [5.017, 1.381, 7.456], [6.942, 8.453, 12.458], [6.4, 3.849, 11.082], [8.871, 6.285, 5.692], [3.781, 5.244, 11.003], [0.912, 1.313, 9.908], [7.275, 6.494, 6.034], [0.578, 9.765, 12.997], [3.987, 7.46, 12.907], [2.263, 4.556, 7.288], [8.531, 4.134, 7.618], [7.975, 10.492, 10.205], [10.399, 9.663, 6.555], [6.222, 5.468, 5.279], [3.064, 0.186, 8.8], [2.902, 8.603, 12.836], [7.186, 9.444, 6.615], [2.179, 9.456, 18.611], [4.063, 10.191, 23.963], [8.765, 1.774, 18.072], [9.141, 7.894, 19.761], [9.299, 2.544, 21.962], [7.559, 7.751, 23.918], [7.565, 10.194, 23.966], [5.81, 3.792, 23.546], [5.906, 2.513, 19.742], [7.562, 1.134, 22.44], [9.525, 9.363, 18.505], [2.592, 6.759, 18.269], [4.061, 2.498, 23.913], [3.972, 0.089, 18.606], [4.065, 6.378, 22.44], [9.312, 0.014, 22.152], [9.162, 6.749, 18.06], [4.06, 4.941, 23.971], [4.38, 8.966, 19.743], [2.305, 2.538, 21.96], [0.566, 4.938, 23.975], [9.307, 7.792, 21.96], [5.814, 0.015, 22.148], [0.255, 4.474, 16.564], [0.85, 6.981, 16.504], [4.054, 6.488, 20.327], [2.372, 2.614, 19.808], [7.417, 9.528, 16.677], [0.414, 9.413, 15.62], [5.815, 9.043, 23.538], [5.808, 2.542, 21.957], [3.966, 5.147, 18.584], [7.56, 4.943, 23.975], [9.222, 2.63, 19.805], [2.808, 1.746, 18.03], [0.556, 2.496, 23.916], [9.309, 3.793, 23.55], [5.865, 7.595, 19.84], [5.814, 5.262, 22.156], [7.433, 3.746, 19.962], [7.562, 6.381, 22.445], [8.12, 3.917, 16.053], [9.545, 6.636, 14.624], [2.316, 9.04, 23.538], [0.566, 6.375, 22.443], [7.841, 0.044, 18.37], [4.23, 3.715, 19.953], [2.321, 7.787, 21.953], [7.555, 2.5, 23.918], [4.069, 7.749, 23.911], [9.314, 5.266, 22.163], [2.498, 7.924, 19.849], [4.062, 1.129, 22.438], [0.602, 5.657, 18.112], [0.568, 7.027, 20.086], [7.594, 6.518, 20.274], [0.575, 1.755, 20.249], [0.571, 7.746, 23.91], [7.592, 1.215, 20.319], [2.314, 5.26, 22.153], [9.313, 9.045, 23.543], [5.768, 4.463, 14.882], [6.916, 6.864, 15.555], [0.564, 10.187, 23.969], [5.005, 6.302, 15.7], [6.207, 2.886, 15.979], [3.985, 1.245, 20.304], [2.31, 0.012, 22.149], [0.561, 1.128, 22.443], [2.312, 3.792, 23.546], [2.004, 4.381, 18.958], [5.815, 7.791, 21.953], [2.257, 8.658, 16.554], [7.682, 5.043, 18.246], [3.427, 3.766, 15.53], [6.686, 1.222, 14.996], [9.533, 6.944, 13.095], [7.721, 5.302, 14.129], [4.364, 8.103, 16.151], [5.743, 9.621, 15.309], [1.268, 1.235, 14.788], [7.286, 8.981, 19.658], [3.62, 6.438, 14.153], [5.847, 0.906, 18.327], [9.249, 0.567, 14.482], [5.847, 3.638, 17.884], [9.171, 8.102, 16.248], [0.24, 3.877, 10.65], [8.106, 7.362, 12.719], [4.184, 2.482, 15.82], [3.339, 1.472, 16.555], [10.237, 3.487, 14.354], [9.661, 3.691, 15.816], [5.647, 6.36, 18.182], [7.245, 4.574, 12.213], [1.044, 5.617, 14.748], [7.821, 0.524, 14.123], [9.752, 4.395, 19.059], [1.697, 9.263, 12.068]]}, "structure_after_r2SCAN": {"cell_angstrom": [10.5, 10.5, 29.0], "elements": "O O O O O O Si O O O O Si O Si O O O O O O Si Si O O O Si O O Si Si O O Si O O O Si Si O O O Si O Si O Si O O O O O Si Si Si O O Si Si O Si O Si O Si O O O Si O O O Si O O O Hf O O O Hf Hf Hf O O O Hf Hf O O O O O O O O O O O Hf O O Hf O Hf O Hf O O Hf Hf O O Hf O O Hf Hf Hf O O O O O Hf Hf Hf O O O O O O Hf O O O Hf Hf O O Hf Hf O O Ho Ho Be O Be Ho O Ho O O O O O O Ho O O O Be O Be O O Ho Be O Be", "tags": "100011010110110101000100011010111101001101001011100110001101101100100010121122221211212212122221111112212112212121122112222121111212211211122212111111111111111111111111111", "positions_angstrom": [[0.014, 5.648, 12.527], [0.661, 9.747, 8.001], [6.392, 0.08, 5.736], [7.056, 6.276, 7.625], [9.402, 1.698, 11.59], [6.613, 4.342, 9.504], [3.548, 4.322, 8.247], [4.029, -0.607, 15.951], [1.014, 5.761, 5.378], [1.631, 9.265, 10.484], [2.427, 3.413, 14.295], [2.032, 4.522, 5.676], [4.39, 6.359, 11.818], [7.591, 9.043, 9.483], [0.21, 8.219, 5.882], [8.688, 2.208, 9.274], [8.786, 9.761, 6.725], [3.607, 5.374, 9.465], [6.623, 9.384, 8.15], [3.448, 2.837, 8.895], [7.683, 5.137, 8.556], [1.312, 2.326, 13.782], [4.848, 4.446, 7.278], [6.923, 8.059, 5.8], [3.56, 4.6, 5.025], [9.859, 6.827, 9.182], [4.762, 3.84, 11.296], [0.083, 6.417, 7.789], [1.535, 10.298, 9.298], [8.781, 2.547, 7.75], [6.78, 8.355, 10.731], [3.813, 4.409, 16.382], [0.395, 10.183, 14.305], [5.574, 8.151, 13.115], [0.452, 0.403, 5.622], [2.278, 4.958, 11.681], [10.4, 6.648, 6.179], [6.131, 1.59, 6.303], [0.568, 6.513, 10.228], [7.545, 9.542, 13.219], [1.228, 3.154, 5.228], [0.745, 5.195, 11.154], [7.602, 1.926, 6.862], [0.953, 1.858, 6.189], [8.988, 8.221, 9.156], [5.069, 4.354, 5.671], [8.72, 5.77, 9.612], [1.431, 2.065, 12.202], [6.742, 2.083, 10.988], [2.431, 1.623, 6.798], [10.278, 2.245, 7.243], [0.359, 2.171, 10.987], [8.164, 1.444, 10.569], [3.51, 1.493, 7.99], [5.62, 2.829, 5.351], [5.017, 1.381, 7.456], [7.072, 8.284, 12.335], [6.37, 3.69, 10.995], [8.871, 6.285, 5.692], [3.775, 5.087, 11.05], [0.846, 1.223, 9.785], [7.275, 6.494, 6.034], [0.534, 9.462, 12.898], [4.098, 7.429, 12.977], [2.263, 4.556, 7.288], [8.531, 4.134, 7.618], [8.057, 10.411, 10.174], [10.399, 9.663, 6.555], [6.222, 5.468, 5.279], [3.064, 0.186, 8.8], [2.87, 8.398, 12.799], [7.186, 9.444, 6.615], [2.477, 8.617, 18.19], [4.33, 9.307, 23.676], [9.117, 1.056, 17.836], [9.374, 7.099, 19.531], [9.566, 1.66, 21.675], [7.826, 6.867, 23.631], [7.832, 9.31, 23.679], [6.077, 2.908, 23.259], [6.128, 1.644, 19.471], [7.828, 0.249, 22.154], [9.852, 8.652, 18.409], [2.824, 5.879, 18.116], [4.327, 1.614, 23.626], [4.303, -0.87, 18.137], [4.332, 5.494, 22.153], [9.579, -0.87, 21.865], [9.421, 6.033, 17.827], [4.326, 4.057, 23.684], [4.576, 8.188, 19.612], [2.572, 1.654, 21.673], [0.832, 4.054, 23.688], [9.574, 6.908, 21.673], [6.081, -0.869, 21.861], [0.323, 3.959, 16.315], [1.165, 6.461, 16.302], [4.338, 5.648, 20.052], [2.663, 1.662, 19.485], [7.93, 8.97, 16.398], [0.733, 9.079, 15.48], [6.081, 8.159, 23.251], [6.075, 1.657, 21.67], [4.166, 4.279, 18.413], [7.827, 4.059, 23.688], [9.524, 1.88, 19.561], [3.163, 0.885, 17.71], [0.822, 1.612, 23.629], [9.576, 2.909, 23.263], [6.078, 6.849, 19.55], [6.08, 4.378, 21.869], [7.682, 2.894, 19.705], [7.829, 5.497, 22.158], [8.228, 3.463, 15.822], [9.543, 6.315, 14.578], [2.583, 8.156, 23.251], [0.833, 5.491, 22.156], [8.17, -0.653, 18.164], [4.446, 2.829, 19.761], [2.588, 6.903, 21.666], [7.821, 1.616, 23.631], [4.336, 6.865, 23.624], [9.58, 4.382, 21.876], [2.753, 7.172, 19.55], [4.329, 0.245, 22.151], [0.883, 4.929, 17.918], [0.813, 6.224, 19.828], [7.815, 5.708, 20.002], [0.839, 0.89, 19.981], [0.837, 6.862, 23.623], [7.865, 0.389, 20.054], [2.58, 4.376, 21.866], [9.58, 8.161, 23.256], [5.874, 4.239, 14.897], [6.758, 6.745, 15.158], [0.83, 9.303, 23.682], [5.182, 5.997, 15.944], [6.3, 2.467, 15.739], [4.275, 0.325, 19.972], [2.577, -0.872, 21.862], [0.828, 0.244, 22.156], [2.578, 2.908, 23.259], [2.239, 3.45, 18.635], [6.082, 6.906, 21.666], [2.594, 8.116, 15.999], [7.976, 4.282, 18.094], [3.581, 3.324, 15.308], [6.882, 0.77, 14.94], [9.509, 6.693, 13.056], [7.673, 5.106, 14.016], [4.902, 7.824, 16.902], [6.129, 9.115, 15.229], [1.515, 0.912, 14.563], [7.525, 8.168, 19.31], [3.814, 6.735, 14.492], [6.15, 0.07, 18.016], [9.485, 0.376, 14.553], [6.034, 2.863, 17.7], [9.701, 7.669, 16.255], [0.282, 3.76, 10.558], [8.104, 7.064, 12.591], [4.313, 2.002, 15.508], [3.586, 0.847, 16.179], [10.402, 3.118, 14.089], [9.738, 3.193, 15.52], [5.945, 5.518, 17.935], [7.229, 4.348, 12.15], [1.001, 5.166, 14.548], [8.085, 0.197, 14.098], [10.034, 3.675, 18.891], [1.694, 9.059, 11.979]]}, "notes_on_the_results": {"known_limit": "Where our DFT code holds a lanthanide's 4f shell in the core, it uses pslibrary's PAW files with an added f projector. That projector was set by agreement with VASP, so a repeat in VASP isn't wholly independent. "}, "run_times": ["melt and quench of 2 cells with the learned potential PET-MAD, 64 runs (171 atoms): 2,297 to 5,352 s each on 4 vCPUs (AMD EPYC, Intel Xeon).", "r²SCAN relaxation in our DFT code, 128 runs (171 atoms): 134 to 730 s each on 16 vCPUs (AMD EPYC, Intel Xeon).", "HSE06 single point in our DFT code, 4 runs (171 atoms): 404 to 484 s each on 16 vCPUs (AMD EPYC)."]}